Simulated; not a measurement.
{"material": "amorphous SiO₂/largely crystalline HfO₂ with an oxide layer of 50% In and 50% Nd", "family": "dipole layers between amorphous silica and largely crystalline hafnia", "design": {"dopant": "Nd", "codopant": "In", "share": 50}, "added_cations_1e14_per_cm2": {"In": 3.63, "Nd": 3.63}, "method": "Learned potentials made this structure. NEP89 quenched the two films, and PET-MAD relaxed them, and then, with every mass set to 25 u, melted the middle of the stack at 5000 K, held it at 3200 K for 4.5 ps, cooled it to 1400 K in 9 ps and then to 100 K, and relaxed it. r²SCAN in our DFT code at 500 eV (PAW, Γ point, dipole correction) then relaxed it for up to 12 steps, towards 0.12 eV/Å. Atoms tagged 0 stayed where the potentials put them, and those tagged 2 moved as one body. The undoped stacks' and crystalline oxides' values were calculated beforehand in our DFT code, with the same PAW files. A threshold shift is the vacuum step of a blank, which is the same stack with a layer of HfO₂, less this stack's. The learned potential is poor for open 4f shells, so it melted La in place of Nd, and only the DFT relaxation tells the two apart. There Nd is trivalent, with its 4f electrons held in the core, so their levels are left out of the gap.", "check_against_measurements": "This method missed its check: for six elements, differences between mean shifts were 0.32 V off, where 0.25 was allowed and predicting no change gives 0.44. That supports a large change's direction, and not its size. The other quantities are unchecked. No measured shift was compared for In. No measured shift was compared for Nd.", "limits": "There is no silicon channel, gate metal or fixed charge, and the layer was put at the interface by hand. The potentials have no explicit long-range electrostatics. PET-MAD's energies favour large dipoles more than r²SCAN's do, so it probably exaggerates differences between layers. The slab's free faces can set its gap. The melt's height is fixed by an assumed volume for each oxide, which the added thickness mostly repeats.", "note": "This is one small glass. Its step scatters from glass to glass by 0.6 to 1.2 V, depending on the layer, so only the mean of many is a prediction. A state's shares are as our DFT code divides it among the atoms, and another division would give other shares.", "caution": "Some of these results are doubtful; see the notes after them.", "zero_of_the_shifts": "The blank only adds HfO₂ to HfO₂, which should shift nothing, yet its vacuum step lies 0.26 ± 0.05 V from that of the stack with no layer, for an unknown cause. So the zero of these shifts is unsure by about that much, and those from the blank were mostly more negative than the measured ones.", "threshold_shift_of_all_cells_V": {"mean": -0.443, "standard_error": 0.072, "cells": 127, "mean_from_the_stack_with_no_layer": -0.181}, "r2SCAN": {"vacuum_step_hafnia_less_silica_eV": -1.27, "slab_gap_eV": 3.593, "highest_filled_state_shares": {"O": 0.95, "Si": 0.0, "Hf": 0.05, "In": 0.0, "Nd": 0.0}, "lowest_empty_state_shares": {"O": 0.57, "Si": 0.01, "Hf": 0.11, "In": 0.27, "Nd": 0.03}, "threshold_shift_V": -0.007, "largest_force_left_eV_per_angstrom": 0.108, "dopants": {"In": {"effective_coordination_number": 4.94, "oxygen_bond_angstrom": 2.136, "share_of_its_oxygens_on_Si": 0.42, "share_of_its_oxygens_on_Hf": 0.63}, "Nd": {"effective_coordination_number": 6.01, "oxygen_bond_angstrom": 2.433, "share_of_its_oxygens_on_Si": 0.43, "share_of_its_oxygens_on_Hf": 0.65}}, "Si_O_Si_bridges": 41, "oxygens_on_one_Si": 14, "O_O_bonds": 0}, "structure_from_the_learned_potentials": {"cell_angstrom": [10.5, 10.5, 29.0], "elements": "O O O O O O Si O Si Si Si O O O O O Si Si Si O O O O O O Si Si Si O O O Si O O O O Si O O O O Si O O O O Si Si O O Si Si O O Si O O O O O Si Si Si Si O O O Si O O O Si O O Hf O O Hf Hf Hf O O O Hf O O O O Hf O O O Hf O O Hf O O O O Hf O Hf O O Hf O O O O O O Hf Hf Hf O Hf Hf O O O Hf Hf O Hf O O O Hf O Hf O O O O O O O O Hf Hf O O Hf O O O In Nd Nd Nd O O In O In O O In O O O Nd O", "tags": "01000110010010111010110110011101111010000110111101110000110000011010101022221112112112212212212122211122122221112211111112221112121121212122221111111111111111111111", "positions_angstrom": [[2.609, 7.785, 8.17], [7.514, 5.199, 11.245], [5.663, 5.964, 8.386], [4.306, 8.141, 6.221], [8.296, 1.01, 6.058], [9.37, 7.263, 11.621], [8.598, 1.449, 11.491], [8.242, 5.737, 7.382], [5.286, 4.387, 8.32], [10.305, 3.897, 11.93], [10.488, 8.053, 6.335], [6.395, 3.799, 7.311], [6.113, 9.571, 14.365], [2.153, 3.563, 5.601], [5.586, 3.87, 9.863], [1.149, 9.746, 9.402], [2.766, 4.127, 11.454], [8.825, 5.439, 5.895], [1.27, 8.175, 9.0], [3.838, 4.085, 7.658], [4.518, 1.14, 9.907], [3.641, 5.384, 11.846], [0.274, 1.742, 5.891], [7.655, 2.518, 10.726], [1.053, 6.712, 13.036], [6.728, 1.001, 6.388], [0.624, 3.317, 6.136], [8.172, 10.173, 16.722], [7.812, 7.128, 9.56], [9.526, 0.474, 10.597], [6.477, 1.127, 8.016], [5.686, 0.26, 9.176], [0.711, 9.14, 12.288], [6.635, 10.111, 10.299], [2.593, 0.338, 11.596], [6.797, 8.0, 7.405], [0.906, 3.48, 9.279], [1.538, 8.068, 5.817], [9.853, 0.628, 8.086], [2.889, 5.972, 6.146], [6.051, 10.086, 5.964], [0.435, 7.59, 11.824], [1.043, 1.889, 9.576], [4.785, 4.361, 5.241], [1.382, 3.999, 12.409], [2.244, 4.163, 9.899], [3.936, 1.24, 11.41], [0.173, 0.529, 9.445], [9.567, 6.902, 5.597], [10.228, 4.058, 10.301], [2.218, 9.711, 12.698], [7.895, 6.807, 11.11], [9.976, 4.324, 5.566], [4.895, 9.647, 8.286], [7.15, 6.618, 8.199], [6.222, 2.207, 5.404], [6.597, 9.776, 16.989], [1.181, 7.341, 10.394], [7.487, 4.775, 5.132], [0.604, 3.731, 7.69], [3.409, 4.463, 6.124], [5.507, 8.925, 6.967], [6.265, 3.812, 5.69], [6.652, 3.769, 11.11], [1.879, 10.488, 14.1], [0.049, 7.833, 7.987], [9.77, 2.372, 12.282], [2.859, 7.511, 6.586], [9.583, 4.873, 12.967], [9.984, 9.557, 5.986], [7.956, 0.655, 12.757], [9.77, 0.587, 6.479], [8.86, 3.627, 21.854], [1.868, 8.878, 21.861], [7.111, 10.292, 22.339], [3.611, 1.232, 23.868], [1.908, 2.394, 18.616], [9.321, 7.117, 16.927], [1.989, 4.96, 19.471], [5.362, 2.379, 23.442], [7.289, 7.754, 19.092], [0.081, 4.806, 20.168], [3.616, 8.923, 23.819], [0.421, 1.064, 18.302], [2.591, 4.682, 17.595], [1.864, 6.156, 22.051], [7.114, 6.482, 23.863], [7.144, 6.877, 16.439], [7.112, 5.042, 22.338], [1.863, 3.628, 21.856], [8.491, 5.132, 17.914], [5.366, 3.625, 21.855], [3.612, 10.291, 22.342], [4.852, 7.186, 17.682], [8.862, 8.876, 21.857], [6.452, 6.103, 18.224], [0.114, 6.482, 23.865], [5.361, 0.904, 22.053], [7.113, 1.233, 23.864], [7.403, 2.484, 19.715], [0.558, 5.342, 14.539], [9.632, 2.751, 18.132], [8.862, 2.379, 23.439], [3.614, 3.674, 23.813], [3.748, 4.647, 20.233], [1.865, 7.627, 23.443], [1.863, 0.906, 22.053], [0.112, 1.234, 23.866], [3.614, 6.48, 23.864], [4.642, 1.796, 18.973], [2.568, 5.582, 14.952], [0.69, 0.925, 16.366], [0.113, 10.293, 22.342], [3.613, 5.042, 22.337], [8.768, 9.02, 19.722], [8.969, 10.432, 18.142], [5.644, 3.296, 19.834], [3.622, 2.849, 17.626], [2.19, 6.943, 19.056], [3.418, 9.781, 20.206], [3.574, 8.592, 15.972], [5.364, 7.628, 23.439], [1.863, 2.379, 23.441], [0.112, 8.924, 23.817], [1.763, 8.826, 19.683], [8.983, 8.915, 16.043], [10.036, 7.807, 18.69], [8.863, 0.903, 22.051], [8.929, 3.694, 16.375], [5.361, 8.876, 21.854], [5.608, 8.209, 15.754], [0.667, 6.715, 16.232], [5.364, 6.154, 22.049], [0.151, 10.144, 20.127], [7.11, 8.925, 23.814], [5.36, 4.22, 18.019], [7.113, 3.676, 23.815], [1.827, 9.933, 18.044], [0.11, 3.675, 23.812], [0.112, 5.043, 22.338], [8.863, 7.628, 23.442], [8.864, 6.155, 22.051], [7.22, 10.204, 20.27], [8.772, 3.909, 19.65], [5.023, 0.756, 12.514], [6.883, 7.521, 12.146], [7.017, 5.024, 20.101], [2.591, 10.418, 16.072], [10.196, 0.987, 14.321], [7.155, 5.436, 13.917], [6.107, 1.584, 14.452], [3.372, 8.61, 12.767], [3.898, 1.608, 16.097], [6.358, 9.556, 12.269], [6.221, 3.551, 12.66], [3.414, 6.669, 13.389], [9.162, 5.563, 15.438], [8.284, 1.018, 15.788], [2.797, 6.696, 16.824], [0.004, 3.39, 15.172], [7.261, 3.528, 15.36], [5.251, 6.722, 14.462], [5.406, 9.681, 19.17], [3.552, 2.759, 11.753]]}, "structure_after_r2SCAN": {"cell_angstrom": [10.5, 10.5, 29.0], "elements": "O O O O O O Si O Si Si Si O O O O O Si Si Si O O O O O O Si Si Si O O O Si O O O O Si O O O O Si O O O O Si Si O O Si Si O O Si O O O O O Si Si Si Si O O O Si O O O Si O O Hf O O Hf Hf Hf O O O Hf O O O O Hf O O O Hf O O Hf O O O O Hf O Hf O O Hf O O O O O O Hf Hf Hf O Hf Hf O O O Hf Hf O Hf O O O Hf O Hf O O O O O O O O Hf Hf O O Hf O O O In Nd Nd Nd O O In O In O O In O O O Nd O", "tags": "01000110010010111010110110011101111010000110111101110000110000011010101022221112112112212212212122211122122221112211111112221112121121212122221111111111111111111111", "positions_angstrom": [[2.609, 7.785, 8.17], [7.482, 5.185, 11.236], [5.663, 5.964, 8.386], [4.306, 8.141, 6.221], [8.296, 1.01, 6.058], [9.349, 7.247, 11.613], [8.596, 1.42, 11.439], [8.242, 5.737, 7.382], [5.286, 4.387, 8.32], [10.293, 3.858, 11.863], [10.488, 8.053, 6.335], [6.395, 3.799, 7.311], [6.122, 9.563, 14.3], [2.153, 3.563, 5.601], [5.584, 3.85, 9.85], [1.159, 9.73, 9.386], [2.761, 4.12, 11.402], [8.825, 5.439, 5.895], [1.27, 8.16, 8.992], [3.838, 4.085, 7.658], [4.53, 1.163, 9.873], [3.648, 5.377, 11.74], [0.274, 1.742, 5.891], [7.675, 2.509, 10.676], [1.054, 6.682, 12.97], [6.728, 1.001, 6.388], [0.624, 3.317, 6.136], [8.203, 10.098, 16.56], [7.818, 7.119, 9.554], [9.522, 0.422, 10.573], [6.477, 1.127, 8.016], [5.687, 0.263, 9.163], [0.714, 9.109, 12.19], [6.644, 10.121, 10.279], [2.588, 0.323, 11.49], [6.797, 8.0, 7.405], [0.9, 3.454, 9.26], [1.538, 8.068, 5.817], [9.853, 0.628, 8.086], [2.889, 5.972, 6.146], [6.051, 10.086, 5.964], [0.419, 7.552, 11.774], [1.043, 1.868, 9.575], [4.785, 4.361, 5.241], [1.367, 4.002, 12.356], [2.233, 4.145, 9.857], [3.924, 1.239, 11.366], [0.18, 0.506, 9.436], [9.567, 6.902, 5.597], [10.205, 4.032, 10.246], [2.225, 9.677, 12.572], [7.882, 6.791, 11.101], [9.976, 4.324, 5.566], [4.895, 9.647, 8.286], [7.15, 6.618, 8.199], [6.222, 2.207, 5.404], [6.653, 9.668, 16.908], [1.162, 7.286, 10.35], [7.487, 4.775, 5.132], [0.604, 3.731, 7.69], [3.409, 4.463, 6.124], [5.507, 8.925, 6.967], [6.265, 3.812, 5.69], [6.656, 3.74, 11.082], [1.871, 10.438, 13.973], [0.049, 7.833, 7.987], [9.798, 2.322, 12.217], [2.859, 7.511, 6.586], [9.547, 4.838, 12.868], [9.984, 9.557, 5.986], [7.948, 0.65, 12.711], [9.77, 0.587, 6.479], [8.918, 3.509, 21.609], [1.925, 8.76, 21.616], [7.168, 10.174, 22.094], [3.668, 1.114, 23.623], [1.962, 2.359, 18.431], [9.366, 7.036, 16.735], [2.045, 4.793, 19.257], [5.42, 2.261, 23.197], [7.386, 7.597, 18.925], [0.131, 4.707, 19.945], [3.674, 8.805, 23.574], [0.487, 0.992, 18.109], [2.652, 4.591, 17.376], [1.921, 6.038, 21.806], [7.171, 6.365, 23.618], [7.179, 6.759, 16.24], [7.17, 4.924, 22.093], [1.921, 3.51, 21.612], [8.539, 5.043, 17.726], [5.423, 3.507, 21.61], [3.669, 10.173, 22.098], [4.954, 7.181, 17.594], [8.92, 8.758, 21.612], [6.518, 5.965, 18.03], [0.171, 6.364, 23.621], [5.418, 0.787, 21.809], [7.17, 1.115, 23.619], [7.458, 2.391, 19.472], [0.61, 5.241, 14.394], [9.702, 2.67, 17.937], [8.919, 2.262, 23.194], [3.671, 3.556, 23.568], [3.819, 4.546, 19.998], [1.922, 7.509, 23.198], [1.92, 0.788, 21.808], [0.169, 1.116, 23.621], [3.672, 6.363, 23.619], [4.666, 1.704, 18.735], [2.621, 5.503, 14.79], [0.756, 0.88, 16.193], [0.17, 10.175, 22.097], [3.67, 4.924, 22.092], [8.834, 8.947, 19.503], [9.055, 10.371, 17.942], [5.689, 3.158, 19.598], [3.685, 2.762, 17.394], [2.239, 6.82, 18.842], [3.48, 9.652, 19.96], [3.62, 8.486, 15.806], [5.421, 7.51, 23.194], [1.92, 2.261, 23.196], [0.169, 8.806, 23.572], [1.816, 8.716, 19.446], [8.992, 8.833, 15.865], [10.106, 7.734, 18.474], [8.92, 0.785, 21.806], [8.955, 3.591, 16.201], [5.418, 8.758, 21.61], [5.659, 8.141, 15.621], [0.706, 6.62, 16.058], [5.421, 6.036, 21.804], [0.22, 10.045, 19.911], [7.168, 8.807, 23.569], [5.408, 4.124, 17.788], [7.17, 3.558, 23.57], [1.877, 9.848, 17.824], [0.167, 3.557, 23.568], [0.17, 4.925, 22.094], [8.921, 7.51, 23.197], [8.921, 6.037, 21.806], [7.262, 10.08, 20.027], [8.826, 3.813, 19.436], [4.998, 0.734, 12.468], [6.868, 7.504, 12.124], [7.06, 4.912, 19.883], [2.663, 10.344, 15.894], [10.213, 0.94, 14.192], [7.19, 5.356, 13.852], [6.135, 1.546, 14.347], [3.395, 8.59, 12.621], [4.0, 1.529, 15.857], [6.324, 9.528, 12.219], [6.241, 3.492, 12.63], [3.463, 6.66, 13.285], [9.201, 5.458, 15.287], [8.301, 0.942, 15.622], [2.832, 6.611, 16.665], [0.002, 3.259, 14.973], [7.253, 3.465, 15.25], [5.3, 6.654, 14.335], [5.482, 9.258, 19.031], [3.521, 2.746, 11.729]]}, "notes_on_the_results": {"known_limit": "Where our DFT code holds a lanthanide's 4f shell in the core, it uses pslibrary's PAW files with an added f projector. That projector was set by agreement with VASP, so a repeat in VASP isn't wholly independent. "}, "run_times": ["melt and quench of 2 cells with the learned potential PET-MAD, 64 runs (164 atoms): 2,757 to 4,960 s each on 4 vCPUs (AMD EPYC, Intel Xeon).", "r²SCAN relaxation in our DFT code, 127 runs (164 atoms): 118 to 1,465 s each on 16 vCPUs (AMD EPYC, Intel Xeon).", "HSE06 single point in our DFT code, 4 runs (164 atoms): 840 to 1,235 s each on 16 vCPUs (Intel Xeon)."]}